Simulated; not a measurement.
{"formula": "Zn5TeSe4", "space_group": "I-4m2", "property": "point defect", "of": {"defect": "Zn vacancy", "site": ["Zn", "4e", 0, 0, 0.1937]}, "method": {"name": "HSE06 supercell at one k-point, with the atoms held where r²SCAN left them after a search in PBEsol, and corrected for its size", "program": "VASP 6.6.1, with our DFT code for the band gap and the permittivities, and pydefect 0.10.1 for the correction", "known_error": "This sort of defect wasn't checked systematically, but donors' levels deeper than 0.1 eV were 0.3 eV from measured ones on average, and anion vacancies' 0.5 eV; it binds localised holes less deeply than our study in r²SCAN, by up to 2 eV in the widest gaps."}, "notes": ["At a charge of 0 or above, the vacancy's holes can bond the anions around it in many ways. So further starting structures brought those anions together, or moved one towards the empty site. The most promising new structures, if any, were also relaxed in r²SCAN, and count where it finds them clearly lower. A still lower one isn't ruled out.", "The remaining notes are on the crystal's structure and ground state.", "The gap in r²SCAN is typically 20 to 30% too narrow, by our tests.", "With spin–orbit coupling a gap in r²SCAN is usually too narrow, so it needn't be nearer the real one than the gap without."], "values": {"host_band_gap_eV": 2.07, "stable_charges": [0, -1, -2], "transition_levels": [{"charges": "0/-1", "above_valence_band_eV": 0.63, "below_conduction_band_eV": 1.44}, {"charges": "-1/-2", "above_valence_band_eV": 1.05, "below_conduction_band_eV": 1.02}]}, "structure": {"cell": {"a": 4.078, "c": 28.681}, "sites": [["Zn", "2a", 0, 0, 0], ["Zn", "4e", 0, 0, 0.1937], ["Zn", "4e", 0, 0, 0.4033], ["Te", "2c", 0, 0.5, 0.25], ["Se", "4f", 0, 0.5, 0.0483], ["Se", "4f", 0, 0.5, 0.6451]], "relaxed_in": "r²SCAN", "starting_structure": "a calculated one from the Materials Project"}, "ground_state": {"method": "r²SCAN", "program": "our DFT code", "energy_above_hull_meV_per_atom": 15, "magnetic_order": "none"}, "notes_on_the_results": {"notes": ["Charges from +4 to −2 were calculated, in a supercell of 90 atoms whose images lie 12.2 Å apart. There, at one mean-value k-point, away from Γ, VASP relaxed 32 defect structures with PBEsol, and then, with r²SCAN, the best at each charge that the defect held. A relaxation stops, often at its first step in the second functional, once it is predicted to gain under 4 meV more in the first or 8 meV in the second, and that gain is counted. One that runs out of steps may have up to 50 meV left. The size correction (after Kumagai and Oba) uses a static permittivity of 9.7 to 9.8 by axis. Of three sites it is on the one that is lowest at a charge of −2, by 0.15 and 0.17 eV in PBEsol. Its other charges were started only there, and on another site its levels may differ.", "VASP then ran HSE06 on seven of the defect's structures and on the perfect cell, with the atoms held. Those are the states that were stable in r²SCAN or might become so, and the hybrid hasn't tested any other charge. The valence-band top is the perfect cell's highest level, moved by r²SCAN's step from its k-point to the true top, and the gap of 2.1 eV is HSE06's by our DFT code. These values leave out spin–orbit coupling, which narrows the ground state's gap by 0.21 eV.", "As the Fermi level rises through the gap, the defect's charge goes from 0 to −1, then −2. (0/−1) lies 0.63 eV above the valence-band top and 1.44 eV below the conduction-band bottom. (−1/−2) lies 1.05 eV above the valence-band top and 1.02 eV below the conduction-band bottom. No positive state was found to be stable in the gap (though the crossing (+2/0) lies only 0.04 eV inside the valence band).", "Counting from the valence-band top, the study from r²SCAN's energies, in the same gap, has (0/−1) not settled; (−1/−2) at 1.19 eV. That study's energy at a charge of −1 isn't plain r²SCAN's, whose self-interaction tends to spread a carrier. The trapped hole's energy is taken from its orbital, as calculated in the same structure without that carrier.", "At a charge of −2, its 2 nearest Se (at first 2.47 Å away) move about 0.1 Å inwards, and its 2 nearest Te (at first 2.60 Å away) move about 0.2 Å inwards. At a charge of −1, with one unpaired electron and 73% of the atoms' spin on two Te, its 2 nearest Se (at first 2.47 Å away) move about 0.1 Å inwards, and its 2 nearest Te (at first 2.60 Å away) move about 0.2 Å inwards. At a charge of 0, its 2 nearest Se (at first 2.47 Å away) move about 0.1 Å inwards, and its 2 nearest Te (at first 2.60 Å away) move about 0.45 Å inwards, and two Te have formed a bond of 2.86 Å.", "With self-interaction taken out, the study in r²SCAN traps a hole 1.19 eV from the valence-band top, at a charge of −1. Methods can differ by half an eV or more on such a carrier, even on one structure."]}, "run_times": {"this_property": ["Our DFT code, r²SCAN single point (10 atoms, 49 k-points): 7 s on 4 vCPUs (Intel Xeon 6975P-C).", "Our DFT code, HSE06 single point (10 atoms, 49 k-points): 40 s on 16 vCPUs (Intel Xeon).", "Our DFT code, r²SCAN single point with band energies (10 atoms, 81 k-points, bands at 4 k-points): 9 s on 4 vCPUs (Intel Xeon 6975P-C).", "Our DFT code, r²SCAN DFPT Γ-point phonons, permittivity and Born charges with their ground state (10 atoms, 81 k-points, 392-point k-mesh for the density and further k-points of its own for the field's response): 68 s on 16 vCPUs (AMD EPYC).", "pydefect, finite-size charge corrections, 42 runs: 1 to 5 s each on 4 vCPUs, summing to 1.8 min.", "Its runs, timed or not, include those on the perfect crystal, and the semilocal search for the defect's structures."]}}